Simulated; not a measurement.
{"formula": "NiPd2Pt9", "space_group": "P4/mmm", "property": "Bader charges", "method": {"name": "r²SCAN, with Bader's analysis of the density", "program": "our DFT code", "known_error": "In our tests on over 100 crystals, our DFT code's and VASP's mean charges of an element differed by 0.01 e in the median, and by about 0.3 e at most, in perchlorates, where our DFT code's match a calculation with all the electrons."}, "notes": ["Sites are numbered by element in the order of the structure's list, and are given only where an element's atoms differ by 0.05 e or more.", "A Bader charge is not an oxidation state: in a salt it's usually smaller, and in an alloy it also counts how the atoms share the space.", "Our own script averages the atoms' charges, and gives any maximum of the density on a bond between two like atoms of a non-metal or metalloid to those atoms.", "Electrons between the atoms, as in an electride, count as an atom's unless the density has a maximum there.", "The values leave out spin–orbit coupling.", "The remaining notes are on the crystal's structure and ground state.", "r²SCAN can give a metal moments that are too large, or that the real one lacks, and can choose the wrong order."], "structure": {"cell": {"a": 3.901, "c": 11.739}, "sites": [["Ni", "1a", 0, 0, 0], ["Pd", "2g", 0, 0, 0.3302], ["Pt", "1c", 0.5, 0.5, 0], ["Pt", "2e", 0, 0.5, 0.5], ["Pt", "2h", 0.5, 0.5, 0.3298], ["Pt", "4i", 0, 0.5, 0.1595]], "relaxed_in": "r²SCAN", "starting_structure": "a calculated one from the Alexandria database"}, "values": {"mean_charges_e": {"Ni": 0.58, "Pd": 0.18, "Pt": -0.1}, "charges_of_unlike_sites_e": {"Pt1": -0.12, "Pt2": -0.07, "Pt3": -0.08, "Pt4": -0.13}, "mean_basin_volumes_Å3": {"Ni": 9.8, "Pd": 13.5, "Pt": 15.8}}, "ground_state": {"method": "r²SCAN", "program": "our DFT code", "energy_above_hull_meV_per_atom": 1, "magnetic_order": "ferromagnetic"}, "run_times": {"this_property": ["Our DFT code, r²SCAN single point with Bader charges (12 atoms, 648 k-points, spin-polarised): 41 s on 16 vCPUs (AMD EPYC)."]}}